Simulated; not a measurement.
{"formula": "NaMgPO4", "space_group": "Pnma", "property": "band gap", "method": {"name": "HSE06, without phonons or spin–orbit coupling, but for the values that name the coupling", "program": "dft"}, "structure": {"cell": {"a": 10.264, "b": 6.139, "c": 4.919}, "sites": [["Na", "4a", 0, 0, 0], ["Mg", "4c", 0.2185, 0.25, 0.4971], ["P", "4c", 0.3923, 0.25, 0.9408], ["O", "4c", 0.0357, 0.25, 0.6526], ["O", "4c", 0.3825, 0.25, 0.2506], ["O", "8d", 0.1775, 0.5522, 0.3071]], "relaxed_in": "r²SCAN", "starting_structure": "a guess, made by putting other elements into another crystal's structure, and relaxing or resizing it with learned potentials"}, "values": {"band_gap_eV": 6.91, "gap_type": "direct", "valence_top_at": "Γ", "conduction_bottom_at": "Γ", "least_direct_gap_eV": 6.91, "band_gap_with_spin_orbit_eV": 6.91}, "ground_state": {"method": "r²SCAN", "program": "dft", "energy_above_hull_meV_per_atom": 0, "band_gap_eV": 5.78, "magnetic_order": "none"}, "notes_on_the_results": {"notes": ["Spin–orbit coupling doesn't change the gap in r²SCAN on this structure, and so is taken not to change HSE06's."], "on_the_method": {"known_error": "In our tests on 19 crystals other than halides to which it gave over 6 eV, HSE06 missed the measured gap, mostly an edge of absorption, by 0.65 eV on average, and was usually too narrow."}}, "run_times": {"this_property": ["HSE06 single point with band energies (28 atoms, 16 k-points, bands at 5 k-points): 12 s on 16 vCPUs (AMD EPYC).", "r²SCAN+SOC single point with band energies (28 atoms, 36 k-points, with a search for the band edges over many further k-points): 21 s on 16 vCPUs (Intel Xeon).", "Together these used 8.8 vCPU-minutes.", "Of these, the runs added for a study of the band edges with spin–orbit coupling (methods run: r²SCAN+SOC) used 5.6 vCPU-minutes.", "A calculation may also rest on runs that weren't added for it."]}}